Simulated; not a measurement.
{"formula": "Bi2NpMoO8", "space_group": "C2/m", "property": "relaxed structure and formation energy", "method": {"name": "r²SCAN+U (U = 1 eV on Np and 2.7 eV on Mo)", "program": "dft", "known_error": "On 18 oxides and halides of Np and Pu in our tests, each left out of the fit of its elements' energies, it missed measured formation enthalpies by 0.04 eV per atom on average, but, partly against estimated enthalpies, it put some halides 0.05 to 0.27 too low."}, "notes": ["A learned potential took the relaxation's first steps, and DFT finished it. No distortion of lower symmetry was looked for, except any that an order of spins or orbitals brings, so the crystal may be unstable against one.", "The values with spin–orbit coupling rest on a further run, with no atom moved and the spins started along c. All the others leave it out. Without spin–orbit coupling, the formation energy of a compound of Pb or Bi is probably too low.", "The hull is built from a list of measured and predicted phases of these elements, in the same method. Most of those were relaxed by a learned potential and then loosely by DFT, which in a few left the potential's cell as it was.", "The energies of the metals with a U, and of O₂, F₂ and Cl₂, each have a shift that is fitted to measured formation enthalpies.", "A label such as O1 counts that element's sites, in the structure's order.", "The formation energy is relative to rhombohedral Bi, Np's fitted energy, Mo's fitted energy and O₂'s fitted energy.", "Our list of phases has no other structure of this formula, so none was compared.", "The moments on neptunium are the spins alone, without the orbital moment, which opposes the spin and is usually as large or larger. The real moments on neptunium, and their order, may be quite different, or they may vanish.", "Neptunium has no stable isotope, so this crystal is radioactive.", "The formation energy isn't corrected for spin–orbit coupling.", "The gap in r²SCAN+U may be too narrow, but a U on Mo or W can also open a gap in a crystal that is really a metal.", "r²SCAN+U can choose the wrong magnetic order, or give one to a crystal that really has none."], "caution": "Some of these results are doubtful; see the notes after them.", "structure": {"cell": {"a": 7.357, "b": 7.157, "c": 6.802, "beta": 91.98}, "sites": [["Bi", "4i", 0.4868, 0, 0.737], ["Np", "2a", 0, 0, 0], ["Mo", "2c", 0, 0, 0.5], ["O", "4g", 0, 0.2725, 0], ["O", "4h", 0, 0.2821, 0.5], ["O", "4i", 0.1701, 0, 0.2489], ["O", "4i", 0.1813, 0, 0.7327]], "relaxed_in": "r²SCAN+U (U = 1 eV on Np and 2.7 eV on Mo)", "before_relaxation": {"source": "a calculated one from the Alexandria database", "space_group": "Cmmm", "cell": {"a": 7.25, "b": 7.391, "c": 6.829}, "sites": [["Bi", "4k", 0, 0, 0.2612], ["Np", "2b", 0.5, 0, 0], ["Mo", "2c", 0.5, 0, 0.5], ["O", "4g", 0.2264, 0, 0], ["O", "4h", 0.2166, 0, 0.5], ["O", "8n", 0, 0.3241, 0.2535]]}}, "values": {"formation_energy_eV_per_atom": -1.978, "energy_above_hull_meV_per_atom": 225, "band_gap_eV": 0.96, "gap_is_direct": false, "least_direct_gap_eV": 1.01, "density_g_per_cm3": 8.16, "volume_Å3_per_atom": 14.91, "magnetic_order": "ferromagnetic", "kind_of_order_is_decided_in_this_method": true, "net_moment_μB_per_formula_unit": 3.0, "band_gap_with_spin_orbit_eV": 0.9, "dimensions_of_bonding": 3, "is_polar": false, "nearest_neighbours_Å": {"Np–O": 1.95, "Mo–O": 2.02, "Bi–O": 2.25}, "neighbours": {"Bi": "6 O (3 at 2.25, 2 at 2.42 and 1 at 2.52 Å) [BiO₆ octahedron, uneven bonds, angles 85 to 94°]", "Np": "6 O (2 at 1.95, 2 at 2.07 and 2 at 2.29 Å) [NpO₆ octahedron, uneven bonds, angles 73 to 107°]", "Mo": "6 O (2 at 2.02, 2 at 2.03 and 2 at 2.15 Å) [MoO₆ octahedron, angles 76 to 104°]", "O1": "1 Np at 1.95 Å and 2 Bi at 2.42 Å", "O2": "1 Mo at 2.02 Å and 2 Bi at 2.25 Å", "O3": "1 Np at 2.07 Å, 1 Mo at 2.15 Å and 1 Bi at 2.52 Å", "O4": "1 Mo at 2.03 Å, 1 Bi at 2.25 Å and 1 Np at 2.29 Å"}, "shortest_distances_of_other_pairs_Å": {"Bi–Bi": 3.24, "Np–Mo": 3.4, "Bi–Mo": 3.88}, "lowest_mixture_of_other_formulas": [{"formula": "Bi2MoO6", "space_group": "Pca2_1", "share_of_atoms": 0.75, "formation_energy_eV_per_atom": -1.717, "structure_is_from": "the Materials Project"}, {"formula": "NpO2", "space_group": "Fm-3m", "share_of_atoms": 0.25, "formation_energy_eV_per_atom": -3.662, "structure_is_from": "the Materials Project"}], "energy_above_that_mixture_meV_per_atom": 225}, "notes_on_the_results": {"notes": ["The crystal's relaxation began in space group Cmmm with 12 atoms in the primitive cell, and didn't keep that symmetry.", "Through its 6 O, Bi shares edges with 2 Bi, and corners with 4 Np and 4 Mo. Through its 6 O, Np shares edges with 2 Mo, and corners with 8 Bi. Through its 6 O, Mo shares edges with 2 Np, and corners with 8 Bi.", "Occupations of the f and d shells' natural orbitals, out of 1 for each spin, with U = 2.7 eV on Mo and 1 eV on Np: Np, majority 1.00, 0.47, 0.44, 0.28, 0.14, 0.13 × 2 and minority 0.35, 0.26, 0.17, 0.13, 0.11, 0.10, 0.01; Mo, majority 0.96, 0.93, 0.38, 0.33, 0.29 and minority 0.33, 0.30, 0.21, 0.15, 0.14. These 5f orbitals are found without spin–orbit coupling, which would mix them, so the real states are combinations of them.", "The electrons with a U may settle in several states, and this is the lowest that a search found in this cell. The orbitals with a U have less symmetry than the starting structure, and the atoms were free to follow. An order of f orbitals can distort a crystal far more here than it really does.", "The band gap is indirect, from a point near k = (0, 0.8, 0.33) to a point near k = (0.71, 0, −0.22). Both edges of the gap belong to the majority spin. The least direct gap within one spin lies at a point near k = (0.07, 0.8, 0.33). Here k is in the reciprocal axes of the conventional cell.", "Spin–orbit coupling changes the gap by at most a third, and on average narrows the direct gaps by under a third of the least one, so the bands are taken not to be inverted by it."]}, "run_times": {"relaxation_and_ground_state": ["The learned potential PET-OMat, first guess at the structure, which DFT may not use (12 atoms): 7 s on 4 vCPUs (AMD EPYC).", "r²SCAN+U single point, 12 runs (12 atoms): from 7 s (32 k-points, spin-polarised, light settings) to 47 s (72 k-points, spin-polarised) on 4 vCPUs, summing to 3.4 min.", "r²SCAN+U single point, 13 runs (spin-polarised): from 13 s (24 atoms, 48 k-points, light settings) to 2.2 min (48 atoms, 60 k-points) on 16 vCPUs, summing to 9.3 min.", "r²SCAN+U search for the lowest filling of the orbitals, 3 runs (12 atoms, spin-polarised, light settings): from 6 s (18 k-points) to 73 s (3×3×3 k-mesh) on 4 vCPUs (AMD EPYC), summing to 94 s.", "r²SCAN+U relaxation, 7 runs (12 atoms): from 66 s (240 k-points, spin-polarised, 2 steps) to 2.9 min (96 k-points, spin-polarised, 17 steps) on 16 vCPUs (Intel Xeon), summing to 12 min.", "r²SCAN+U single point with band energies, 3 runs (12 atoms, 240 k-points, spin-polarised): from 29 s (bands at 17 k-points) to 93 s (bands at 37 k-points) on 16 vCPUs (Intel Xeon), summing to 2.6 min.", "r²SCAN+U single point with band energies (12 atoms, 32 k-points, bands at 18 k-points, spin-polarised): 13 s on 4 vCPUs (AMD EPYC).", "r²SCAN+U+SOC single point with band energies, 2 runs (12 atoms, 32 k-points): 33 s (bands at 18 k-points) and 2.9 min (with a search for the band edges over many further k-points) on 16 vCPUs (AMD EPYC).", "Together these used 7.5 vCPU-hours."]}}